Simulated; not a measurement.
{"material": "amorphous Ge₅₀S₃₅Te₁₅", "nominal_atomic_percent": {"Ge": 50.0, "S": 35.0, "Te": 15.0}, "how_its_cells_were_made": "A learned potential (a NEP) cooled 6 melts of about 100 atoms (starting temperature 1200 K) at 0.7 K/ps, under 0.3 GPa, and another, PET-MAD, annealed them. VASP, in r²SCAN+rVV10 without spin, then relaxed each glass's atoms and volume at 0 K. The melts were cooled under a load, which was chosen to bring six trial glasses near their measured densities. So fast a quench leaves more disorder than a real glass has, and the composition may really crystallise or unmix.", "cell": "Number 1 of 6. One cell's values scatter about the glass's.", "atoms_in_the_cell": {"Ge": 50, "S": 35, "Te": 15}, "structure": {"method": "A learned potential's quench, last relaxed in r²SCAN+rVV10 by our DFT code.", "cubic_cell_side_angstrom": 13.682, "positions_angstrom": {"Ge": [[10.01, 7.2, 7.46], [11.67, 11.42, 5.62], [0.03, 0.09, 1.37], [5.56, 8.13, 8.19], [11.89, 12.16, 1.03], [2.06, 13.01, 2.58], [8.33, 7.47, 10.68], [6.33, 9.71, 12.53], [6.6, 12.45, 3.64], [6.64, 1.73, 10.87], [4.03, 5.03, 4.23], [12.55, 2.61, 9.56], [8.95, 4.4, 10.68], [13.25, 7.96, 5.84], [2.93, 2.02, 0.1], [6.45, 3.28, 7.63], [12.63, 4.25, 12.42], [9.54, 4.71, 3.52], [0.07, 7.69, 1.38], [3.4, 7.99, 1.8], [4.73, 11.78, 9.49], [2.86, 7.89, 11.73], [3.09, 1.18, 10.47], [3.18, 0.78, 6.57], [8.66, 11.92, 0.83], [1.6, 4.75, 3.61], [10.21, 9.02, 2.82], [5.74, 10.77, 6.37], [13.47, 7.38, 9.01], [11.93, 4.43, 6.1], [9.67, 6.6, 0.17], [1.8, 4.03, 1.25], [2.17, 3.0, 7.1], [6.88, 7.36, 4.28], [13.08, 12.47, 8.72], [5.4, 5.64, 11.03], [13.45, 1.3, 4.59], [9.58, 2.32, 0.11], [7.59, 9.44, 5.41], [11.07, 11.94, 12.36], [12.99, 9.0, 12.24], [0.43, 3.54, 5.44], [10.79, 0.7, 7.08], [5.84, 4.71, 2.44], [1.58, 13.34, 4.97], [0.64, 13.3, 11.38], [7.37, 6.75, 1.93], [2.98, 11.82, 13.31], [6.5, 2.26, 1.85], [5.67, 1.13, 6.39]], "S": [[6.61, 7.33, 12.33], [6.56, 12.54, 1.39], [11.31, 6.51, 5.45], [2.85, 11.06, 1.83], [13.08, 1.94, 2.45], [10.09, 13.13, 2.01], [11.31, 7.21, 1.71], [11.46, 4.27, 8.26], [8.88, 12.52, 12.37], [4.06, 9.87, 7.5], [8.38, 11.26, 4.26], [0.72, 6.83, 3.61], [8.75, 2.61, 2.32], [0.84, 6.52, 7.26], [11.23, 10.08, 11.18], [10.59, 3.14, 4.9], [11.99, 0.02, 11.32], [9.31, 9.79, 0.76], [0.75, 1.23, 13.24], [13.09, 1.06, 7.81], [11.56, 0.03, 4.87], [2.89, 13.37, 8.56], [0.46, 5.5, 0.11], [7.27, 5.6, 9.46], [9.43, 9.28, 6.58], [4.75, 11.57, 4.51], [4.98, 2.66, 9.6], [10.89, 12.14, 7.91], [4.04, 7.14, 9.76], [6.73, 0.93, 4.35], [3.42, 1.08, 2.2], [11.96, 8.68, 8.01], [0.7, 11.44, 12.77], [3.96, 9.96, 12.06], [10.75, 4.4, 0.21]], "Te": [[8.82, 1.92, 9.52], [4.02, 5.54, 0.69], [7.18, 3.48, 12.8], [0.67, 11.33, 6.31], [5.5, 13.32, 11.77], [1.13, 9.28, 10.15], [4.15, 7.63, 4.45], [7.24, 9.75, 9.6], [5.91, 8.97, 1.56], [11.92, 6.55, 11.0], [6.74, 12.8, 7.78], [4.16, 4.72, 6.87], [1.53, 3.48, 9.58], [7.79, 5.33, 5.63], [12.65, 10.37, 2.76]]}}, "density": {"method": "The volume that VASP's r²SCAN+rVV10 gave after the learned potential's quench.", "known_error": "It was about 4% under the measured density in 32 chalcogenide glasses and films.", "g_per_cm3": 4.32}, "thermal_conductivity": {"method": "Calculated by the harmonic theory of Allen and Feldman, in r²SCAN+rVV10 without spin, by our plane-wave PAW DFT code. That relaxed the cell's atoms again at its volume, to 0.003 eV/Å, and found its force constants by perturbation theory, at 300 eV and Γ. They were interpolated to 4×4×4 wavevectors, with the long-ranged forces of the Born charges. A mode's diffusivity sums its couplings to the others by the heat flux, and we gave that sum's delta function a Gaussian's standard deviation of 0.48 meV, which is four spacings of the lower half of the modes. The modes have Bose–Einstein statistics, and the structure is frozen at every temperature. Anharmonicity, the long free paths of sound waves, any electrons' heat and a film's interfaces are left out.", "known_error": "It usually reads low, and it failed its check on changes. For about 35 chalcogenide glasses and films at room temperature, it gave a median of about 0.75 of the measured value, and 0.6 to 1.15 for eight in ten. Most bulk selenides read about 0.7, as did Ge₂Sb₂Te₅, the best-measured film, while one laboratory's films and two Te-rich glasses mostly read high. It followed the changes among bulk Ge–Ga–Se glasses, but among like tellurides it did worse than assuming none. Other temperatures are unchecked, and many such glasses soften or crystallise below 600 K.", "at_300_k_w_per_m_k": 0.189, "along_x_y_and_z_at_300_k_w_per_m_k": [0.172, 0.19, 0.204], "by_temperature_w_per_m_k": {"100 K": 0.162, "150 K": 0.177, "200 K": 0.183, "250 K": 0.187, "300 K": 0.189, "400 K": 0.191, "500 K": 0.192, "600 K": 0.193}}, "dielectric_response": {"method": "Perturbation theory in r²SCAN+rVV10 by our DFT code, on one shifted k-point, with the ions' part from the harmonic modes at Γ. One soft mode can dominate that part in a cell.", "known_error": "These weren't checked against measurements, and defect levels in a quenched cell's gap can inflate them. In 99 chalcogenide cells the electronic constant was a median 6% above that of a method in VASP, and the static one 9%. In this cell, the program warned that the k-points may be too few for this response.", "electronic_dielectric_constant": 11.5, "static_dielectric_constant": 24.0, "mean_born_charges_e": {"Ge": 2.06, "S": -2.25, "Te": -1.62}}, "run_times": ["r²SCAN+rVV10 relaxation, perturbation theory with a field and Allen–Feldman sums in our DFT code (100 atoms): 714 s on 16 vCPUs (AMD EPYC)."]}